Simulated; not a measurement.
{"material": "P6₃/mmc TaS₂(0001) on Cmcm ZrSi(001)", "family": "joints between two conductors", "design": {"substrate": "ZrSi", "film": "TaS2", "fit": 1}, "method": "One abrupt interface between two stoichiometric slabs in vacuum, at 0 K, with the film strained to the substrate. Indices are on the axes of each space group's standard setting. Each crystal was relaxed beforehand in r²SCAN+rVV10 in VASP. The learned potential PET-MAD ranked its faces and endings, and with D3 chose the arrangement, and but for magnetic metals and some other magnets set the film's thinning and inner displacements and each slab's far face, which DFT holds as they are. r²SCAN+rVV10 in our DFT code (PAW, 480 eV, dipole correction) relaxed up to 6 Å on each side of the interface, and the same atoms of each slab alone, for up to three pairs of endings. The values are those of the pair with the highest work of separation less the cost of its two cuts, which is the potential's less what the bare slabs gain in DFT.", "check_against_measurements": {"summary": "The works were compared with published values for 30 pairs. The 6 pairs of solid elements, whose values rest on estimated surface energies, were 0.27 J/m² off (root mean square), but the 24 of a metal on a carbide, nitride or boride, mostly measured as liquid drops and then raised by 28% (the median by which the solid metals' calculated surface energies exceed their liquids' measured surface tensions), were 1.3 J/m² too high on average, and their differences hardly beat predicting none (1.15 against 1.26 J/m²). The work functions of 41 faces, nearly all of elements, were 0.31 eV off, and 0.11 eV too low on average. Works between other compounds, and the distance, are unchecked. About a fifth of the library was added after this comparison: most of its magnets, ordered alloys and semimetals, every crystal of over 24 atoms, and those with Pr, Nd or a noble gas.", "properties": {"work of separation": {"bar": "missed, with an error in a change of 1.18 J/m², against a bar of 0.45 and 1.44 for predicting no change", "least_change_taken_as_resolved": "1.45 J/m²"}, "contact potential": {"bar": "missed, with an error in a change of 0.41 eV, against a bar of 0.30 and 0.82 for predicting no change", "least_change_taken_as_resolved": "0.45 eV"}}}, "warnings": ["Nothing tests how far the two crystals would react in time, or whether this interface could be grown. Other faces, endings or oxygen contents can give very different values."], "substrate": {"formula": "ZrSi", "space_group": "Cmcm", "lattice_lengths_A": [3.763, 9.933, 3.751], "face": "(001)", "cells_in_the_ending": 1, "outer_planes_before_relaxing": "ZrSi, ZrSi at 1.9 Å", "on_the_relaxed_bare_face": "each element's outermost atom lies at a depth of 0.0 Å for Si and 0.2 Å for Zr", "bare_work_function_eV": 3.61}, "film": {"formula": "TaS2", "space_group": "P6_3/mmc", "lattice_lengths_A": [3.322, 3.322, 12.152], "face": "(0001)", "cells_in_the_ending": 1, "outer_planes_before_relaxing": "S, Ta at 1.6 Å", "on_the_relaxed_bare_face": "each element's outermost atom lies at a depth of 0.0 Å for S and 1.6 Å for Ta", "note": "The lattice lengths are the unstrained crystal's, and the bare levels the strained film's.", "bare_work_function_eV": 6.09}, "fit": "12 cells of TaS₂(0001) on 6 of ZrSi(001), with [1-210] along [010], in 112.1 Å² and 156 atoms; the film is strained by −0.3% and −1.9% in the plane and +1.0% along its normal", "values": {"work_of_separation_J_per_m2": 1.66, "shortest_distance_across_A": 2.36, "contact_potential_eV": 2.48}, "standard_errors": {}, "definitions": {"work_of_separation_J_per_m2": "The energy to part the interface into two relaxed slabs, with the film still strained.", "shortest_distance_across_A": "The shortest distance between an atom of the substrate and one of the film.", "contact_potential_eV": "The film's work function less the substrate's, on the bare faces that join."}, "search": ["the learned potential PET-MAD, with D3's dispersion, relaxed 32 placings, and has a work of separation of 1.90 J/m² for this one", "ZrSi ends, before relaxing and in one cell of its face, in ZrSi, ZrSi at 1.9 Å", "TaS₂ ends, before relaxing and in one cell of its face, in S, Ta at 1.6 Å"], "other_endings": [], "bonding": "shortest distance across 2.36 Å (S–Si, the film's atom first); contacts within 1.17 times their covalent radii and 0.7 Å of both atoms' shortest: S–Si 0.9 per nm² at 2.36 Å, S–Zr 9.8 per nm² at 2.54–2.82 Å", "structure": {"cell_A": [[0.0, 9.933, 0.0], [-11.289, 0.0, 0.0], [0.0, 0.0, 35.84]], "symbols": "Zr Si Zr Si Zr Si Zr Si Zr Si Zr Si Zr Si Zr Si Zr Si Zr Si Zr Si Zr Si Zr Si Zr Si Zr Si Zr Si Zr Si Zr Si Zr Si Zr Si Zr Si Zr Si Zr Si Zr Si Zr Si Zr Si Zr Si Zr Si Zr Si Zr Si Zr Si Zr Si Zr Si Zr Si Zr Si Zr Si Zr Si Zr Si Zr Si Zr Si Zr Si Zr Si S Ta S S Ta S S Ta S S Ta S S Ta S S Ta S S Ta S S Ta S S Ta S S Ta S S Ta S S Ta S S Ta S S Ta S S Ta S S Ta S S Ta S S Ta S S Ta S S Ta S S Ta S S Ta S S Ta S S Ta S", "substrate_atoms": 84, "positions_from_the_learned_potential_A": [[-7.53, 8.49, 6.69], [-7.53, 5.59, 6.5], [-5.64, 6.41, 8.41], [-5.64, 9.17, 8.45], [-7.53, 8.49, 10.32], [-7.53, 5.74, 10.31], [-5.64, 6.41, 12.18], [-5.64, 9.16, 12.18], [-7.52, 8.49, 14.03], [-7.53, 5.73, 14.06], [-5.65, 6.42, 15.94], [-5.7, 9.16, 15.95], [-7.62, 8.67, 18.01], [-7.5, 5.77, 17.82], [-5.65, 3.53, 6.69], [-5.65, 0.62, 6.5], [-3.76, 1.44, 8.41], [-3.76, 4.2, 8.45], [-5.64, 3.52, 10.32], [-5.65, 0.78, 10.31], [-3.76, 1.44, 12.18], [-3.76, 4.19, 12.18], [-5.67, 3.52, 14.04], [-5.65, 0.77, 14.06], [-3.77, 1.43, 15.93], [-3.85, 4.19, 15.91], [-5.64, 3.64, 18.1], [-5.63, 0.72, 17.78], [-3.76, 8.49, 6.69], [-3.77, 5.59, 6.5], [-1.88, 6.41, 8.41], [-1.88, 9.17, 8.45], [-3.76, 8.49, 10.32], [-3.76, 5.74, 10.31], [-1.88, 6.41, 12.18], [-1.88, 9.16, 12.18], [-3.78, 8.49, 14.04], [-3.78, 5.73, 14.04], [-1.88, 6.39, 15.87], [-1.88, 9.15, 15.91], [-3.76, 8.55, 17.78], [-3.75, 5.68, 17.75], [-1.88, 3.53, 6.69], [-1.88, 0.62, 6.5], [-0.0, 1.44, 8.41], [-0.0, 4.2, 8.45], [-1.88, 3.52, 10.32], [-1.88, 0.78, 10.31], [0.0, 1.44, 12.18], [0.0, 4.19, 12.18], [-1.89, 3.53, 14.04], [-1.89, 0.77, 14.04], [-0.0, 1.43, 15.91], [-11.21, 4.18, 15.9], [-1.88, 3.61, 17.61], [-1.87, 0.72, 17.8], [-0.0, 8.49, 6.69], [-0.0, 5.59, 6.5], [-9.41, 6.41, 8.41], [-9.41, 9.17, 8.45], [-11.29, 8.49, 10.32], [-0.0, 5.74, 10.31], [-9.41, 6.41, 12.18], [-9.41, 9.16, 12.18], [-11.28, 8.49, 14.04], [-11.27, 5.74, 14.04], [-9.39, 6.41, 15.95], [-9.36, 9.17, 15.91], [-11.26, 8.52, 17.72], [-0.03, 5.66, 17.74], [-9.41, 3.53, 6.69], [-9.41, 0.62, 6.5], [-7.53, 1.44, 8.41], [-7.53, 4.2, 8.45], [-9.41, 3.52, 10.32], [-9.41, 0.78, 10.31], [-7.53, 1.44, 12.18], [-7.53, 4.19, 12.18], [-9.38, 3.53, 14.04], [-9.4, 0.78, 14.05], [-7.52, 1.46, 15.95], [-7.5, 4.2, 16.0], [-9.37, 3.66, 18.01], [-9.47, 0.76, 17.75], [-0.87, 5.23, 29.34], [-11.22, 6.89, 27.76], [-0.87, 5.23, 26.21], [-10.27, 5.25, 23.25], [-11.21, 6.88, 21.67], [-10.24, 5.19, 20.12], [-6.51, 5.23, 29.34], [-5.58, 6.89, 27.76], [-6.51, 5.23, 26.21], [-4.61, 5.23, 23.25], [-5.56, 6.87, 21.72], [-4.65, 5.25, 20.11], [-9.33, 3.58, 29.34], [-8.4, 5.23, 27.76], [-9.33, 3.58, 26.21], [-7.44, 3.57, 23.25], [-8.37, 5.23, 21.71], [-7.49, 3.53, 20.05], [-0.87, 1.92, 29.34], [-11.22, 3.58, 27.76], [-0.87, 1.92, 26.21], [-10.27, 1.91, 23.25], [-11.19, 3.58, 21.71], [-10.21, 1.94, 20.08], [-3.69, 3.58, 29.34], [-2.76, 5.23, 27.76], [-3.69, 3.58, 26.21], [-1.8, 3.61, 23.24], [-2.74, 5.27, 21.68], [-1.8, 3.6, 20.13], [-6.51, 1.92, 29.34], [-5.58, 3.58, 27.76], [-6.51, 1.92, 26.21], [-4.63, 1.96, 23.27], [-5.57, 3.58, 21.69], [-4.65, 1.94, 20.1], [-9.33, 0.26, 29.34], [-8.4, 1.92, 27.76], [-9.33, 0.27, 26.21], [-7.46, 0.24, 23.28], [-8.37, 1.89, 21.72], [-7.41, 0.25, 20.16], [-0.87, 8.54, 29.34], [-11.22, 0.27, 27.76], [-0.87, 8.54, 26.21], [-10.27, 8.54, 23.21], [-11.17, 0.29, 21.65], [-10.25, 8.52, 20.07], [-3.69, 0.26, 29.34], [-2.76, 1.92, 27.76], [-3.69, 0.27, 26.21], [-1.78, 0.29, 23.22], [-2.76, 1.96, 21.71], [-1.81, 0.34, 20.14], [-6.51, 8.54, 29.34], [-5.58, 0.27, 27.76], [-6.51, 8.54, 26.21], [-4.61, 8.54, 23.26], [-5.56, 0.29, 21.75], [-4.67, 8.55, 20.15], [-9.33, 6.89, 29.34], [-8.4, 8.54, 27.76], [-9.33, 6.89, 26.21], [-7.45, 6.88, 23.26], [-8.37, 8.53, 21.69], [-7.41, 6.87, 20.08], [-3.69, 6.89, 29.34], [-2.76, 8.54, 27.76], [-3.69, 6.89, 26.21], [-1.79, 6.91, 23.23], [-2.73, 8.56, 21.69], [-1.82, 6.95, 20.06]], "relaxed_positions_A": [[-7.53, 8.49, 6.69], [-7.53, 5.59, 6.5], [-5.64, 6.41, 8.41], [-5.64, 9.17, 8.45], [-7.53, 8.49, 10.32], [-7.53, 5.74, 10.31], [-5.64, 6.41, 12.18], [-5.64, 9.16, 12.18], [-7.52, 8.5, 14.06], [-7.52, 5.73, 14.06], [-5.64, 6.4, 15.96], [-5.69, 9.14, 15.98], [-7.6, 8.68, 18.08], [-7.51, 5.76, 17.84], [-5.65, 3.53, 6.69], [-5.65, 0.62, 6.5], [-3.76, 1.44, 8.41], [-3.76, 4.2, 8.45], [-5.64, 3.52, 10.32], [-5.65, 0.78, 10.31], [-3.76, 1.44, 12.18], [-3.76, 4.19, 12.18], [-5.66, 3.53, 14.07], [-5.64, 0.76, 14.06], [-3.76, 1.41, 15.95], [-3.84, 4.17, 15.97], [-5.65, 3.64, 18.18], [-5.65, 0.71, 17.81], [-3.76, 8.49, 6.69], [-3.77, 5.59, 6.5], [-1.88, 6.41, 8.41], [-1.88, 9.17, 8.45], [-3.76, 8.49, 10.32], [-3.76, 5.74, 10.31], [-1.88, 6.41, 12.18], [-1.88, 9.16, 12.18], [-3.77, 8.49, 14.07], [-3.77, 5.71, 14.05], [-1.89, 6.37, 15.89], [-1.88, 9.14, 15.96], [-3.77, 8.53, 17.84], [-3.74, 5.68, 17.81], [-1.88, 3.53, 6.69], [-1.88, 0.62, 6.5], [-0.0, 1.44, 8.41], [-0.0, 4.2, 8.45], [-1.88, 3.52, 10.32], [-1.88, 0.78, 10.31], [0.0, 1.44, 12.18], [0.0, 4.19, 12.18], [-1.89, 3.53, 14.05], [-1.88, 0.75, 14.06], [-0.01, 1.42, 15.94], [-11.22, 4.17, 15.93], [-1.87, 3.59, 17.68], [-1.87, 0.7, 17.87], [-0.0, 8.49, 6.69], [-0.0, 5.59, 6.5], [-9.41, 6.41, 8.41], [-9.41, 9.17, 8.45], [-11.29, 8.49, 10.32], [-0.0, 5.74, 10.31], [-9.41, 6.41, 12.18], [-9.41, 9.16, 12.18], [-11.28, 8.49, 14.06], [-11.28, 5.72, 14.05], [-9.4, 6.4, 15.96], [-9.36, 9.14, 15.96], [-11.25, 8.51, 17.79], [-0.03, 5.66, 17.76], [-9.41, 3.53, 6.69], [-9.41, 0.62, 6.5], [-7.53, 1.44, 8.41], [-7.53, 4.2, 8.45], [-9.41, 3.52, 10.32], [-9.41, 0.78, 10.31], [-7.53, 1.44, 12.18], [-7.53, 4.19, 12.18], [-9.38, 3.53, 14.06], [-9.4, 0.77, 14.06], [-7.52, 1.44, 15.95], [-7.51, 4.2, 16.03], [-9.4, 3.68, 18.08], [-9.43, 0.75, 17.78], [-0.89, 5.25, 29.41], [-11.25, 6.91, 27.84], [-0.89, 5.25, 26.29], [-10.27, 5.28, 23.33], [-11.21, 6.91, 21.75], [-10.21, 5.22, 20.2], [-6.54, 5.25, 29.41], [-5.6, 6.91, 27.84], [-6.53, 5.25, 26.29], [-4.62, 5.25, 23.34], [-5.57, 6.9, 21.82], [-4.68, 5.26, 20.21], [-9.36, 3.59, 29.41], [-8.42, 5.25, 27.84], [-9.36, 3.6, 26.29], [-7.46, 3.59, 23.35], [-8.36, 5.25, 21.81], [-7.5, 3.55, 20.15], [-0.89, 1.94, 29.41], [-11.25, 3.6, 27.84], [-0.89, 1.94, 26.29], [-10.29, 1.93, 23.32], [-11.18, 3.62, 21.8], [-10.24, 1.97, 20.16], [-3.71, 3.59, 29.41], [-2.78, 5.25, 27.84], [-3.71, 3.6, 26.29], [-1.81, 3.65, 23.31], [-2.74, 5.3, 21.76], [-1.79, 3.63, 20.22], [-6.54, 1.94, 29.41], [-5.6, 3.6, 27.84], [-6.53, 1.94, 26.29], [-4.64, 1.97, 23.36], [-5.59, 3.59, 21.8], [-4.65, 1.98, 20.19], [-9.36, 0.28, 29.41], [-8.42, 1.94, 27.84], [-9.36, 0.28, 26.29], [-7.46, 0.28, 23.36], [-8.37, 1.92, 21.8], [-7.43, 0.27, 20.23], [-0.89, 8.56, 29.41], [-11.25, 0.28, 27.84], [-0.89, 8.56, 26.29], [-10.29, 8.57, 23.3], [-11.19, 0.3, 21.73], [-10.26, 8.53, 20.16], [-3.71, 0.28, 29.41], [-2.78, 1.94, 27.84], [-3.71, 0.28, 26.29], [-1.79, 0.32, 23.3], [-2.77, 1.99, 21.81], [-1.84, 0.37, 20.22], [-6.54, 8.56, 29.41], [-5.6, 0.28, 27.84], [-6.53, 8.56, 26.29], [-4.62, 8.58, 23.34], [-5.57, 0.32, 21.83], [-4.66, 8.58, 20.24], [-9.36, 6.9, 29.41], [-8.42, 8.56, 27.84], [-9.36, 6.91, 26.29], [-7.46, 6.91, 23.36], [-8.38, 8.56, 21.8], [-7.41, 6.91, 20.2], [-3.71, 6.9, 29.41], [-2.78, 8.56, 27.84], [-3.71, 6.91, 26.29], [-1.8, 6.93, 23.31], [-2.73, 8.58, 21.78], [-1.84, 6.99, 20.12]], "largest_force_eV_per_A": 0.026}, "run_times": ["structure search with the learned potential PET-MAD and D3 (156 atoms): 147 s on 16 vCPUs (Intel Xeon).", "r²SCAN+rVV10 relaxation of a slab in our DFT code, 3 runs (72 to 156 atoms): 47 to 233 s each on 16 vCPUs (AMD EPYC, Intel Xeon).", "r²SCAN+rVV10 single point of a slab in our DFT code, 3 runs (72 to 156 atoms): 35 to 223 s each on 16 vCPUs (AMD EPYC)."]}